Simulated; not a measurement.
{"step": "IrH(PF3)4* → IrH(PF3)3* + PF3*", "face": "Ir(111)", "about": "Part of a network of reactions for the thermal atomic layer deposition of Ir on itself. The slab was cut from the crystal at rev-vdW-DF2's lattice (a = 3.859 Å), and is 11.1 Å thick, with its lowest 67% of atoms held. In rev-vdW-DF2's tests of this slab with Cl, CO and an adatom, a finer k-mesh than the energies' moved an energy of adsorption by up to 0.02 eV (1.0%), a wider cell (where the site was the same) by 0.05 eV (2.3%), and more held layers by 0.06 eV (2.9%), where the percentages are of those energies' mean size.", "method": "Plane-wave PAW DFT in our DFT code. rev-vdW-DF2 made the structures and vibrations, from starts that learned potentials proposed, and r²SCAN+rVV10, optB88-vdW and RPBE are single points on those structures. optB88-vdW is close kin to rev-vdW-DF2, so their agreement shows little, and RPBE has no dispersion, so it binds large fragments too weakly. A star marks what is adsorbed. Each fragment is alone in its cell on a clean face, where a film that grows is crowded and rough. Energies are electronic, with no zero-point energy unless they say so. The slab is Ir150, with its lowest 100 atoms held, in a cell of 1.61 nm² by 30 Å, with a dipole correction. Its k-mesh is 2×2 shifted for structures and 3×3 shifted for energies, which are extrapolated from a Gaussian smearing of 0.2 eV. Each energy had a search for lower electronic states. rev-vdW-DF2's also tested for a magnet, and the other methods have spin only where it found one. Wavenumbers are with the slab held still, so by the reduced mass the stretch of a bond to one of its atoms is too low, by up to about half where that atom is much the lighter. Reactants and products are each at their lowest found, and apart, from runs that aren't among those timed here. For a metal complex that any cycle doses, a whole silane, H2, O2, O3 and N2O, that is only among the forms in which it lands from the gas. Free molecules and solids were relaxed in rev-vdW-DF2 too, in cells and meshes of their own, and each method has one cutoff for them and the slab. Atoms count as bonded within 1.22 times the sum of their covalent radii plus 0.1 Å, and hollows of different stacking aren't told apart.", "search": "The learned potential PET-MAD began 18 scans and 40 guesses with the bonds half made, and refined the lowest, which it also tried at 24 other places. Another learned potential climbed from 32 copies of the lowest tops. DFT tried 1 of the lowest paths, and a lower one may exist. Moves between sites and conformers are taken to be faster than the step. One calculator jumped between all these structures, which is the likely cause of any warning on its trajectory's energy.", "known_errors": ["Against 15 barriers of small molecules on Ru, Rh, Ir and NiAl, derived from measurements (three are those of functionals that match molecular beams, one of them RPBE), the mean absolute error was 0.41 eV (46% of the mean size) in rev-vdW-DF2, 0.50 (55%) in r²SCAN+rVV10, 0.35 (39%) in optB88-vdW and 0.16 (18%) in RPBE. On average rev-vdW-DF2 put the 7 from the gas 0.56 eV (77%) too low, the 5 splittings on the surface 0.29 eV (31%) too low and the 3 recombinations 0.28 eV (22%) too high. In rev-vdW-DF2, 29 differences between them of over 0.2 eV (0.87 on average) were 58% off, and 86% had the right sign. So rev-vdW-DF2 missed our pass mark (0.2 eV and 25%, with differences under 50% off and 85% right in sign). RPBE met it. Trends between faces are barely tested. No measured case had a halogen, a precursor or a large ligand, or was on Mo or a silicide.", "In all 26 whole reactions that were checked against tabulated enthalpies (of metal halides, carbonyls and RuO₄), all four methods put the way from the gaseous precursor to the film too far uphill, by a mean 1.6 to 1.9 eV a molecule (47% to 57% of the mean size). Their spread doesn't show this error, and how it's shared among the steps is unknown.", "A random 162 steps were searched again on PET-MAD alone, about three times as hard and from another seed. In rev-vdW-DF2 its top was over 0.1 eV lower (about 14% of a typical barrier) in 24, and that much higher in 11. Only 10 of the lower ones were converged saddles that lead to the products, and those were at most 0.5 eV lower.", "As a test of the program alone, VASP made r²SCAN+rVV10 single points on the same structures for 1099 steps of smaller fragments without spin. Its barriers differed from our DFT code's by a mean 0.004 eV (0.6% of their mean size), and by at most 0.03."], "outcome": "On the lowest proposed path DFT found no saddle, and its start relaxed straight to the products. The top is no stationary point: DFT relaxed it with its reacting coordinates held where PET-MAD's path was highest, and with springs on any other bond within the adsorbate that was about to part.", "reaction_energy_eV": {"rev-vdW-DF2": -3.33, "r²SCAN+rVV10": -3.9, "optB88-vdW": -3.16, "RPBE": -2.22, "range": "1.68 eV, 53% of their mean size (0.74 eV without RPBE)", "signs": "agree"}, "in_rev-vdW-DF2": {"apart": {"IrH(PF3)4*": "no bond to the slab", "IrH(PF3)3*": "Ir to 3 Ir; P to 1 Ir; H to 1 Ir", "PF3*": "P to 1 Ir"}, "along_the_path": {"top": {"eV_against_the_top_on_the_structures_mesh": 0.0, "parting_Ir1–P3_Å": 2.27, "bonded": "H to 2 Ir"}, "after": {"eV_against_the_top_on_the_structures_mesh": -2.63, "parting_Ir1–P3_Å": 3.85, "bonded": "Ir to 3 Ir; P to 1 Ir (×2); H to 3 Ir"}}, "at_the_top": {"bonds_to_the_slab_Å": {"H18–Ir(s)": [1.83, 1.9]}, "own_bonds_Å": {"Ir1–P3": 2.27, "F2–P3": 1.56, "P3–F4": 1.57, "P3–F5": 1.56, "Ir1–P7": 2.28, "F6–P7": 1.57, "P7–F8": 1.56, "P7–F9": 1.56, "Ir1–P11": 2.26, "F10–P11": 1.56, "P11–F12": 1.56, "P11–F13": 1.57, "Ir1–P15": 2.27, "F14–P15": 1.56, "P15–F16": 1.57, "P15–F17": 1.56, "Ir1–H18": 1.84}, "bader_charge_e": 0.28, "bader_charges_e": {"Ir1": -0.08, "F2": -0.8, "P3": 2.5, "F4": -0.79, "F5": -0.79, "F6": -0.79, "P7": 2.49, "F8": -0.79, "F9": -0.8, "F10": -0.79, "P11": 2.5, "F12": -0.79, "F13": -0.79, "F14": -0.8, "P15": 2.49, "F16": -0.79, "F17": -0.8}, "work_function_eV": {"clean": 5.75, "with_it": 4.86}, "d_band_centre_of_the_bonded_atoms_when_clean_eV": -2.13, "largest_move_of_a_slab_atom_Å": 0.09, "wavenumbers_cm-1": "50i 3 14 18 23 29 45 49 55 57 60 78 107 108 133 139 161 169 188 191 200 204 207 209 227 254 254 258 326 340 341 362 362 375 381 382 478 478 485 513 704 811 819 821 841 850 851 871 874 885 896 896 910 1228", "structure_Å": "Ir1 0.00 0.00 3.12; F2 0.36 -3.33 3.25; P3 -0.56 -2.13 3.65; F4 -0.57 -2.39 5.20; F5 -1.97 -2.71 3.32; F6 -2.40 0.57 5.17; P7 -2.15 0.56 3.62; F8 -2.72 1.98 3.31; F9 -3.35 -0.35 3.22; F10 2.71 -1.94 3.34; P11 2.13 -0.53 3.67; F12 3.32 0.39 3.27; F13 2.38 -0.55 5.22; F14 1.95 2.73 3.23; P15 0.55 2.16 3.57; F16 0.57 2.45 5.12; F17 -0.38 3.34 3.15; H18 0.11 -0.34 1.31; Ir(s) -0.64 -1.55 0.06; Ir(s) 0.75 0.87 0.09"}}, "notes": ["IrH(PF3)4* is taken as it lands from the gas, with no full bond from its Ir to the slab. A form with one may be much lower, and may be the one in which it lands on another face.", "Whatever has over nine atoms other than H is in a wider cell than the rest. Each energy is taken against its own cell's clean slab.", "Past the top further bonds part, to give Ir(PF3)3* + PF3* + H*, so the path doesn't end at the equation's products, and any backward rate follows only from detailed balance.", "In RPBE the reactant lies above the free molecule at this structure, so that method's rates here mean little.", "In r²SCAN+rVV10 the top lies below the reactants or the products, so the barrier is only the rise to the higher of those."], "run_times": ["a search for a fragment's poses with the learned potential PET-MAD (168 atoms): 2,019 s on 16 vCPUs (AMD EPYC).", "a search for a step's saddles with the learned potential PET-MAD (168 atoms): 6,585 s on 16 vCPUs (AMD EPYC).", "rev-vdW-DF2 search for a saddle and its ends in our DFT code, with the learned potential PET-MAD choosing the steps, 2 runs (168 atoms): 1,735 to 7,400 s each on 16 vCPUs (AMD EPYC, Intel Xeon).", "rev-vdW-DF2 relaxation of a slab in our DFT code (150 atoms): 177 s on 16 vCPUs (AMD EPYC).", "a run of our DFT code that needed more memory, 2 runs (150 to 168 atoms): 260 to 583 s each on 16 vCPUs (AMD EPYC, Intel Xeon).", "rev-vdW-DF2 single point on a slab in our DFT code, with a search for lower electronic states, 2 runs (150 to 168 atoms): 962 to 1,507 s each on 32 vCPUs (AMD EPYC, Intel Xeon).", "r²SCAN+rVV10 single point on a slab in our DFT code, with a search for lower electronic states, 2 runs (150 to 168 atoms): 475 to 782 s each on 16 vCPUs (AMD EPYC).", "optB88-vdW single point on a slab in our DFT code, with a search for lower electronic states, 2 runs (150 to 168 atoms): 189 to 250 s each on 16 vCPUs (AMD EPYC).", "RPBE single point on a slab in our DFT code, with a search for lower electronic states, 2 runs (150 to 168 atoms): 123 to 163 s each on 16 vCPUs (AMD EPYC).", "rev-vdW-DF2 single point on a slab in our DFT code, with a search for lower electronic states (150 atoms): 111 s on 16 vCPUs (AMD EPYC).", "searches for saddles and their ends with a learned potential, and not DFT (168 atoms): 47 s on one shared H100.", "rev-vdW-DF2 force constants of an adsorbate by finite differences in our DFT code, 3 runs (168 atoms): 1,510 to 1,719 s each on 16 vCPUs (AMD EPYC)."]}